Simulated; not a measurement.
{"formula": "BaZrS3", "space_group": "Pnma", "property": "the band gap in LAK, TASK, mTASK or HLE17, semilocal stand-ins for a hybrid", "method": {"name": "a meta-GGA made for gaps, starting from the crystal as relaxed in r²SCAN+rVV10", "program": "VASP 6.6.1", "settings": {"functional": "LAK"}, "run_in": "LAK", "in_general": "Each meta-GGA is self-consistent on the ground state's structure and magnetic order, without spin–orbit coupling. Against measured gaps, our mean signed errors for s–p semiconductors and for insulators over 4.5 eV were: TASK +0.1 and −0.5 eV, mTASK +0.4 and +0.5, LAK −0.2 and −2.4, HLE17 −0.3 and −1.7, and r²SCAN −0.6 and −2.5. All were low for oxides with empty d shells, and TASK averaged −0.7 in oxides and fluorides. VASP gives the levels, and our own scripts find the band edges. Any check in GPAW calls Libxc through a wrapper of our own for LAK and HLE17, and makes some of its PAW files afresh."}, "values": {"band_gap_in_LAK_in_eV": 1.59, "excess_of_the_least_direct_gap_over_the_band_gap_in_LAK_in_eV": 0}, "structure": {"cell": {"a": 7.098, "b": 9.993, "c": 7.011}, "sites": [["Ba", "4c", 0.0467, 0.25, 0.4902], ["Zr", "4a", 0, 0, 0], ["S", "4c", 0.4951, 0.25, 0.5633], ["S", "8d", 0.2105, 0.533, 0.7105]], "relaxed_in": "r²SCAN+rVV10", "starting_structure": "a calculated one from the Materials Project"}, "notes_on_the_results": {"notes": ["Band gap in LAK, by VASP, on the structure that r²SCAN+rVV10 gave: 1.59 eV, direct, at Γ.", "Band gap in r²SCAN+rVV10 itself, by our DFT code in the ground state: 1.33 eV, direct, at Γ."]}, "run_times": {"this_calculation": ["VASP, LAK ground state and band-edge search (20 atoms, 24 k-points): 17 min on 16 vCPUs (Intel Xeon)."]}}